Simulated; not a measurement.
{"material": "P4/nmm ZrS(001) on I4/mcm Co₂B(211)", "family": "joints between two conductors", "design": {"substrate": "Co2B", "film": "ZrS", "fit": 1}, "method": "One abrupt interface between two stoichiometric slabs in vacuum, at 0 K, with the film strained to the substrate. Indices are on the axes of each space group's standard setting. Each crystal was relaxed beforehand in r²SCAN+rVV10 in VASP. The learned potential PET-MAD ranked its faces and endings, and with D3 chose the arrangement, and but for magnetic metals and some other magnets set the film's thinning and inner displacements and each slab's far face, which DFT holds as they are. r²SCAN+rVV10 in our DFT code (PAW, 480 eV, dipole correction) relaxed up to 6 Å on each side of the interface, and the same atoms of each slab alone, for up to three pairs of endings. The values are those of the pair with the highest work of separation less the cost of its two cuts, which is the potential's less what the bare slabs gain in DFT.", "check_against_measurements": {"summary": "The works were compared with published values for 30 pairs. The 6 pairs of solid elements, whose values rest on estimated surface energies, were 0.27 J/m² off (root mean square), but the 24 of a metal on a carbide, nitride or boride, mostly measured as liquid drops and then raised by 28% (the median by which the solid metals' calculated surface energies exceed their liquids' measured surface tensions), were 1.3 J/m² too high on average, and their differences hardly beat predicting none (1.15 against 1.26 J/m²). The work functions of 41 faces, nearly all of elements, were 0.31 eV off, and 0.11 eV too low on average. Works between other compounds, and the distance, are unchecked. About a fifth of the library was added after this comparison: most of its magnets, ordered alloys and semimetals, every crystal of over 24 atoms, and those with Pr, Nd or a noble gas.", "properties": {"work of separation": {"bar": "missed, with an error in a change of 1.18 J/m², against a bar of 0.45 and 1.44 for predicting no change", "least_change_taken_as_resolved": "1.45 J/m²"}, "contact potential": {"bar": "missed, with an error in a change of 0.41 eV, against a bar of 0.30 and 0.82 for predicting no change", "least_change_taken_as_resolved": "0.45 eV"}}}, "warnings": ["Nothing tests how far the two crystals would react in time, or whether this interface could be grown. Other faces, endings or oxygen contents can give very different values."], "caution": "Some of these results are doubtful; see the notes after them.", "substrate": {"formula": "Co2B", "space_group": "I4/mcm", "lattice_lengths_A": [4.914, 4.914, 4.244], "face": "(211)", "cells_in_the_ending": 1, "outer_planes_before_relaxing": "CoB, Co₂ at 0.5 Å, CoB at 0.9 Å, CoB at 2.0 Å", "on_the_relaxed_bare_face": "each element's outermost atom lies at a depth of 0.0 Å for B and 0.2 Å for Co", "bare_work_function_eV": 5.02}, "film": {"formula": "ZrS", "space_group": "P4/nmm", "lattice_lengths_A": [3.592, 3.592, 5.526], "face": "(001)", "cells_in_the_ending": 1, "outer_planes_before_relaxing": "S, Zr at 0.6 Å, Zr at 2.7 Å", "on_the_relaxed_bare_face": "each element's outermost atom lies at a depth of 0.0 Å for S and 0.7 Å for Zr", "note": "The lattice lengths are the unstrained crystal's, and the bare levels the strained film's.", "bare_work_function_eV": 3.36}, "fit": "4 cells of ZrS(001) on 2 of Co₂B(211), with [010] along [11-3], in 52.5 Å² and 120 atoms; the film is strained by +1.6% and +0.2% in the plane and −1.1% along its normal", "values": {"work_of_separation_J_per_m2": 2.09, "shortest_distance_across_A": 2.38, "contact_potential_eV": -1.66}, "standard_errors": {}, "definitions": {"work_of_separation_J_per_m2": "The energy to part the interface into two relaxed slabs, with the film still strained.", "shortest_distance_across_A": "The shortest distance between an atom of the substrate and one of the film.", "contact_potential_eV": "The film's work function less the substrate's, on the bare faces that join."}, "search": ["the learned potential PET-MAD, with D3's dispersion, relaxed 32 placings, and has a work of separation of 2.18 J/m² for this one", "Co₂B ends, before relaxing and in one cell of its face, in CoB, Co₂ at 0.5 Å, CoB at 0.9 Å, CoB at 2.0 Å", "ZrS ends, before relaxing and in one cell of its face, in S, Zr at 0.6 Å, Zr at 2.7 Å", "the potential has no spin, and was given Ni in place of Co", "in the search, ferromagnetic Co₂B kept its bulk's structure throughout"], "other_endings": [], "bonding": "shortest distance across 2.38 Å (Zr–Co, the film's atom first); contacts within 1.17 times their covalent radii and 0.7 Å of both atoms' shortest: Zr–Co 22.9 per nm² at 2.38–3.38 Å, Zr–B 7.6 per nm² at 2.46–2.81 Å, S–Co 1.9 per nm² at 2.49 Å", "structure": {"cell_A": [[3.318, 6.449, 0.0], [-4.825, 6.449, 0.0], [0.0, 0.0, 40.96]], "symbols": "B Co Co Co Co B B Co Co Co Co B B Co Co Co Co B B Co Co Co Co B B Co Co Co Co B B Co Co Co Co B B Co Co Co Co B B Co Co Co Co B B Co Co Co Co B B Co Co Co Co B B Co Co Co Co B B Co Co Co Co B S Zr Zr S S Zr Zr S S Zr Zr S S Zr Zr S S Zr Zr S S Zr Zr S S Zr Zr S S Zr Zr S S Zr Zr S S Zr Zr S S Zr Zr S S Zr Zr S", "substrate_atoms": 72, "positions_from_the_learned_potential_A": [[0.9, 3.12, 6.81], [3.05, 6.1, 6.97], [-1.88, 9.87, 7.29], [-2.99, 7.74, 7.31], [0.97, 5.07, 7.63], [-0.95, 8.04, 7.78], [-2.06, 6.52, 8.76], [0.84, 3.05, 8.92], [-4.1, 6.82, 9.24], [-1.88, 11.14, 9.26], [-1.99, 8.47, 9.58], [0.9, 4.99, 9.74], [-0.2, 3.47, 10.71], [1.94, 6.44, 10.87], [1.83, 3.77, 11.19], [0.73, 1.64, 11.21], [-0.13, 5.41, 11.53], [-2.06, 8.39, 11.69], [-3.17, 6.86, 12.66], [-0.27, 3.39, 12.82], [-1.13, 7.17, 13.14], [1.83, 5.03, 13.16], [-3.1, 8.81, 13.48], [-0.2, 5.34, 13.64], [-2.06, 10.26, 14.61], [-3.24, 6.79, 14.77], [0.73, 4.12, 15.09], [-1.13, 8.43, 15.11], [2.83, 5.76, 15.43], [-3.17, 8.74, 15.59], [-4.27, 7.21, 16.57], [-2.13, 10.19, 16.73], [-2.24, 7.52, 17.04], [0.73, 5.38, 17.06], [0.62, 2.71, 17.38], [2.76, 5.69, 17.54], [0.15, 9.57, 6.81], [-1.02, 6.1, 6.97], [-1.13, 3.43, 7.29], [1.08, 7.74, 7.31], [-3.1, 5.07, 7.63], [-0.2, 1.6, 7.78], [2.01, 6.52, 8.76], [0.08, 9.49, 8.92], [-0.02, 6.82, 9.24], [-1.13, 4.69, 9.26], [-1.24, 2.02, 9.58], [-3.17, 4.99, 9.74], [-0.95, 9.92, 10.71], [-2.13, 6.44, 10.87], [-2.24, 3.77, 11.19], [-0.02, 8.09, 11.21], [-0.89, 11.86, 11.53], [-1.31, 1.94, 11.69], [0.9, 6.86, 12.66], [-1.02, 9.84, 12.82], [-0.38, 0.72, 13.14], [-2.24, 5.03, 13.16], [0.97, 8.81, 13.48], [-0.95, 11.79, 13.64], [-1.31, 3.81, 14.61], [0.84, 6.79, 14.77], [-0.02, 10.57, 15.09], [-0.38, 1.98, 15.11], [-1.24, 5.76, 15.43], [0.9, 8.74, 15.59], [-0.2, 7.21, 16.57], [-1.38, 3.74, 16.73], [1.83, 7.52, 17.04], [-3.34, 5.38, 17.06], [-0.13, 9.16, 17.38], [-1.31, 5.69, 17.54], [-0.74, 5.48, 34.15], [1.71, 6.28, 33.45], [-0.73, 5.48, 31.49], [1.72, 6.29, 30.81], [-0.73, 5.49, 28.51], [1.72, 6.3, 27.93], [-0.73, 5.5, 25.84], [1.72, 6.3, 25.26], [-0.69, 5.41, 22.71], [1.63, 6.22, 22.71], [-0.7, 5.43, 19.94], [1.81, 6.24, 20.21], [0.92, 8.7, 34.15], [0.05, 3.06, 33.45], [0.93, 8.71, 31.49], [0.06, 3.07, 30.81], [0.93, 8.72, 28.51], [0.06, 3.08, 27.93], [0.93, 8.72, 25.84], [0.06, 3.08, 25.26], [0.99, 8.68, 22.38], [0.09, 3.12, 22.39], [0.98, 8.67, 19.47], [0.17, 2.97, 19.79], [-2.33, 10.31, 34.15], [-3.19, 4.67, 33.45], [-2.32, 10.32, 31.49], [-3.18, 4.68, 30.81], [-2.31, 10.33, 28.51], [-3.18, 4.69, 27.93], [-2.32, 10.33, 25.84], [-3.18, 4.69, 25.26], [-2.25, 10.26, 22.99], [-3.02, 4.68, 22.67], [-2.28, 10.36, 19.19], [-3.25, 4.66, 20.15], [-3.98, 7.09, 34.15], [-1.54, 7.9, 33.45], [-3.97, 7.1, 31.49], [-1.52, 7.9, 30.81], [-3.97, 7.1, 28.51], [-1.52, 7.91, 27.93], [-3.97, 7.11, 25.84], [-1.52, 7.91, 25.26], [-3.97, 7.1, 22.96], [-1.41, 7.76, 22.64], [-4.02, 6.97, 19.13], [-1.57, 7.92, 20.1]], "relaxed_positions_A": [[0.9, 3.12, 6.81], [3.05, 6.1, 6.97], [-1.88, 9.87, 7.29], [-2.99, 7.74, 7.31], [0.97, 5.07, 7.63], [-0.95, 8.04, 7.78], [-2.06, 6.52, 8.76], [0.84, 3.05, 8.92], [-4.1, 6.82, 9.24], [-1.88, 11.14, 9.26], [-1.99, 8.47, 9.58], [0.9, 4.99, 9.74], [-0.2, 3.47, 10.71], [1.94, 6.44, 10.87], [1.83, 3.77, 11.19], [0.73, 1.64, 11.21], [-0.13, 5.41, 11.53], [-2.06, 8.39, 11.69], [-3.17, 6.86, 12.66], [-0.27, 3.39, 12.83], [-1.13, 7.16, 13.13], [1.81, 5.04, 13.15], [-3.1, 8.81, 13.49], [-0.2, 5.34, 13.64], [-2.04, 10.31, 14.53], [-3.23, 6.8, 14.8], [0.73, 4.13, 15.12], [-1.15, 8.42, 15.08], [2.8, 5.8, 15.36], [-3.21, 8.72, 15.65], [-4.27, 7.19, 16.62], [-2.14, 10.2, 16.61], [-2.2, 7.57, 17.1], [0.75, 5.34, 17.15], [0.61, 2.71, 17.47], [2.79, 5.76, 17.38], [0.15, 9.57, 6.81], [-1.02, 6.1, 6.97], [-1.13, 3.43, 7.29], [1.08, 7.74, 7.31], [-3.1, 5.07, 7.63], [-0.2, 1.6, 7.78], [2.01, 6.52, 8.76], [0.08, 9.49, 8.92], [-0.02, 6.82, 9.24], [-1.13, 4.69, 9.26], [-1.24, 2.02, 9.58], [-3.17, 4.99, 9.74], [-0.95, 9.92, 10.71], [-2.13, 6.44, 10.87], [-2.24, 3.77, 11.19], [-0.02, 8.09, 11.21], [-0.89, 11.86, 11.53], [-1.31, 1.94, 11.69], [0.9, 6.86, 12.66], [-1.01, 9.83, 12.8], [-0.37, 0.73, 13.13], [-2.23, 5.04, 13.16], [0.98, 8.81, 13.48], [-0.96, 11.78, 13.62], [-1.3, 3.8, 14.65], [0.81, 6.81, 14.8], [-0.03, 10.56, 15.05], [-0.35, 1.98, 15.1], [-1.25, 5.77, 15.44], [0.98, 8.77, 15.55], [-0.18, 7.14, 16.78], [-1.37, 3.77, 16.81], [1.86, 7.56, 17.05], [-3.3, 5.31, 17.09], [-0.16, 9.17, 17.18], [-1.25, 5.74, 17.48], [-0.7, 5.43, 34.18], [1.75, 6.24, 33.48], [-0.69, 5.44, 31.52], [1.76, 6.25, 30.85], [-0.69, 5.45, 28.55], [1.76, 6.26, 27.97], [-0.69, 5.45, 25.87], [1.76, 6.26, 25.29], [-0.7, 5.4, 22.88], [1.59, 6.15, 22.67], [-0.69, 5.42, 20.21], [1.79, 6.27, 20.2], [0.96, 8.66, 34.18], [0.09, 3.02, 33.48], [0.96, 8.66, 31.52], [0.1, 3.02, 30.85], [0.97, 8.67, 28.55], [0.1, 3.03, 27.97], [0.97, 8.68, 25.87], [0.1, 3.03, 25.29], [0.98, 8.64, 22.76], [0.08, 3.12, 22.51], [0.98, 8.65, 19.21], [0.17, 2.97, 19.9], [-2.29, 10.27, 34.18], [-3.15, 4.63, 33.48], [-2.28, 10.28, 31.52], [-3.14, 4.63, 30.85], [-2.28, 10.28, 28.55], [-3.14, 4.64, 27.97], [-2.28, 10.29, 25.87], [-3.14, 4.64, 25.29], [-2.23, 10.23, 22.98], [-2.99, 4.66, 22.65], [-2.21, 10.38, 19.03], [-3.21, 4.63, 20.14], [-3.94, 7.04, 34.18], [-1.5, 7.85, 33.48], [-3.94, 7.05, 31.52], [-1.48, 7.86, 30.85], [-3.93, 7.06, 28.55], [-1.48, 7.87, 27.97], [-3.93, 7.06, 25.87], [-1.48, 7.87, 25.29], [-3.98, 7.06, 22.95], [-1.44, 7.71, 22.65], [-4.08, 6.97, 19.1], [-1.54, 7.92, 20.12]], "largest_force_eV_per_A": 0.055}, "notes_on_the_results": {"warnings": ["The joined cell has rearranged, moving an atom of Zr in ZrS by 1.4 Å, and another search could end elsewhere."]}, "run_times": ["structure search with the learned potential PET-MAD and D3 (120 atoms): 236 s on 16 vCPUs (AMD EPYC).", "r²SCAN+rVV10 relaxation of a slab in our DFT code, 3 runs (48 to 120 atoms): 64 to 1,723 s each on 16 vCPUs (AMD EPYC).", "r²SCAN+rVV10 single point of a slab in our DFT code (120 atoms): 926 s on 60 vCPUs (Intel Xeon).", "r²SCAN+rVV10 single point of a slab in our DFT code, 2 runs (48 to 72 atoms): 24 to 798 s each on 16 vCPUs (AMD EPYC)."]}